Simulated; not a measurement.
{"material": "amorphous B₆₀C₄₀ at 1.971 g/cm³", "family": "covalent amorphous films", "design": {"base": "C", "second": "B", "second_percent": 60, "third": null, "third_percent": 0, "fourth": null, "fourth_percent": 0, "packing": 70}, "nominal_atomic_percent": {"B": 60.0, "C": 40.0}, "method": "One cell of this glass, which learned potentials quenched from the melt and DFT then relaxed. One cell's values scatter about the glass's. Springs hindered gas molecules from forming while it was hot, and where there is Si they also hinder any O from bonding to C or H. The density is an input. So fast a quench leaves far more dangling bonds than a real film has, and the composition may really crystallise or unmix. VASP then calculated the cells in r²SCAN+rVV10 at one k-point, without spin. A cell counts as relaxed if no force is over 0.15 eV/Å. A learned potential proposes how the ions follow a strain or a field, and directions in which it slides are pinned. That can leave one cell's modulus a fifth too high. The moduli are Voigt's averages, an upper bound. Neighbours are counted within 0.4 Å of the sum of their covalent radii but not across four-membered rings, and their means are over the atoms other than hydrogen. The mean bond length averages each kind of bond's median, and leaves out bonds to hydrogen. The formation energy is from the elements' crystals and molecules, whose runs had their own cutoff and k-meshes, with no correction. The electrons' responses are plain r²SCAN's. The spectrum is of independent electrons on a finer mesh, with the empty bands raised by HSE06's shift. The index is at 633 nm, from ε∞ in a finite field, with that spectrum's dispersion. A defect's absorption can pull a cell's index below √ε∞.", "check_against_measurements": {"summary": "Against measurements on deposited films, at their measured densities, this method's mean error, and its root-mean-square error in a change, were: Young's modulus 15% high and 31% (9 cases, and 4 with no value); index 31% high and 76% (10 cases, and 7 with no value); dielectric constant κ 4% low and 23% (13 cases, and 1 with no value). Over amorphous materials of all sorts, they were 1% high and 2% for 50 bond lengths, and 1% high and 13% for 53 coordination numbers. The index did no better than predicting no change. No formation energy or thermal conductivity was compared.", "properties": {"Young's modulus": {"bar": "missed, with an error in a change of 31%, against a bar of 22% and 143% for predicting no change", "least_change_taken_as_resolved": "37%"}, "dielectric constant κ": {"bar": "missed, with an error in a change of 23%, against a bar of 15% and 40% for predicting no change", "least_change_taken_as_resolved": "27%"}, "mean bond length": {"bar": "missed, with an error in a change of 2.7% among films, against a bar of 2% and 22% for predicting no change", "least_change_taken_as_resolved": "4%"}, "mean coordination number": {"bar": "missed, with an error in a change of 13% (15% among films), against a bar of 10% and 69% for predicting no change", "least_change_taken_as_resolved": "17%"}}, "failed": {"refractive index": "an error in a change of 76%, against a bar of 3.5% and 18% for predicting no change"}}, "atoms_in_the_cell": {"B": 60, "C": 40}, "density_g_per_cm3": 1.971, "youngs_modulus_gpa": 188.13, "mean_coordination": 4.06, "mean_bond_length_angstrom": 1.646, "formation_energy_ev_per_atom": 0.413, "pressure_gpa": -3.153, "static_dielectric_constant": 12.86, "refractive_index": 2.95, "bulk_modulus_gpa": 130.932, "shear_modulus_gpa": 74.624, "electronic_dielectric_constant": 10.691, "hse06_gap_between_levels_at_gamma_ev": 0.955, "failures": [], "structure_from_the_learned_potential": {"cubic_cell_side_angstrom": 9.835, "positions_angstrom": {"B": [[8.607, 0.253, 9.174], [0.255, 4.627, 9.356], [8.07, 1.534, 3.146], [5.843, 1.896, 5.127], [0.037, 2.277, 9.17], [2.679, 7.443, 5.053], [8.993, 3.55, 8.939], [4.733, 7.832, 1.02], [5.749, 0.173, 9.351], [8.673, 8.673, 5.564], [0.174, 0.36, 7.735], [3.357, 2.886, 6.896], [3.466, 8.846, 1.426], [2.348, 8.3, 7.425], [2.583, 0.975, 4.173], [9.202, 6.499, 1.861], [6.971, 4.79, 4.545], [7.154, 0.959, 1.846], [7.278, 6.777, 5.112], [2.893, 5.491, 6.602], [4.969, 9.665, 1.197], [4.358, 6.674, 6.046], [1.206, 2.961, 3.404], [5.238, 5.923, 9.165], [5.773, 3.369, 8.345], [7.19, 2.482, 4.304], [9.291, 3.653, 3.666], [5.509, 2.018, 6.787], [3.201, 7.796, 9.819], [7.926, 4.207, 6.157], [4.339, 0.312, 6.204], [4.956, 8.773, 8.153], [5.196, 6.24, 3.283], [1.596, 7.505, 2.753], [2.57, 4.786, 8.675], [6.551, 5.975, 2.064], [2.761, 9.567, 0.033], [7.304, 0.792, 4.563], [7.008, 1.884, 7.621], [5.593, 5.587, 6.659], [9.664, 5.104, 2.617], [5.319, 2.401, 3.541], [0.308, 8.665, 0.693], [6.527, 1.603, 0.422], [8.288, 3.047, 7.424], [8.646, 1.079, 6.897], [5.638, 0.659, 2.637], [4.696, 0.974, 4.078], [4.568, 7.417, 4.416], [1.794, 6.732, 0.351], [0.189, 7.336, 4.895], [7.458, 8.119, 3.284], [5.613, 7.843, 5.684], [7.493, 8.123, 0.729], [7.43, 2.776, 9.123], [6.695, 2.404, 2.559], [4.145, 0.486, 8.588], [6.543, 0.383, 6.418], [1.336, 0.783, 1.736], [5.548, 3.994, 1.108]], "C": [[0.699, 2.053, 2.228], [7.721, 7.021, 1.814], [6.987, 5.477, 5.999], [2.698, 8.711, 2.865], [5.673, 3.653, 2.619], [0.718, 7.315, 1.444], [6.088, 4.945, 3.302], [2.247, 4.669, 5.465], [2.921, 7.069, 6.573], [7.203, 9.825, 3.108], [0.897, 8.886, 7.113], [8.503, 7.547, 4.488], [8.708, 8.893, 0.21], [2.123, 0.205, 2.909], [3.261, 8.978, 8.503], [1.253, 0.119, 0.333], [5.322, 5.477, 0.809], [2.13, 2.386, 4.523], [5.983, 8.558, 0.242], [5.946, 2.986, 9.82], [8.008, 0.203, 5.811], [3.45, 8.54, 4.193], [2.513, 3.246, 5.556], [5.034, 7.516, 9.179], [3.66, 0.068, 4.82], [4.987, 6.514, 1.778], [0.467, 0.896, 9.138], [1.511, 5.343, 9.493], [3.565, 4.377, 7.68], [0.181, 8.249, 6.153], [8.124, 3.74, 4.657], [7.219, 0.991, 8.915], [0.893, 4.478, 3.423], [6.151, 7.518, 4.205], [5.125, 4.795, 7.957], [1.557, 6.766, 4.185], [5.491, 9.068, 6.666], [4.052, 1.488, 7.299], [9.385, 2.323, 2.876], [1.564, 5.294, 4.394]]}}, "structure_relaxed_by_dft": {"cubic_cell_side_angstrom": 9.835, "positions_angstrom": {"B": [[8.627, 0.244, 9.154], [0.249, 4.627, 9.312], [7.969, 1.45, 3.187], [5.744, 1.991, 5.173], [9.808, 2.279, 9.152], [2.704, 7.35, 5.065], [8.979, 3.589, 8.899], [4.685, 7.883, 1.093], [5.735, 0.203, 9.395], [8.815, 8.786, 5.541], [0.296, 0.403, 7.663], [3.359, 2.822, 6.871], [3.423, 8.921, 1.494], [2.451, 8.253, 7.429], [2.82, 0.996, 4.049], [9.132, 6.617, 1.952], [6.994, 4.797, 4.502], [7.05, 1.076, 1.823], [7.336, 6.681, 5.167], [2.8, 5.443, 6.602], [4.767, 0.058, 1.088], [4.378, 6.664, 6.006], [1.434, 2.947, 3.241], [5.128, 5.909, 9.159], [5.7, 3.338, 8.26], [7.076, 2.506, 4.31], [9.29, 3.48, 3.76], [5.427, 2.041, 6.853], [3.12, 7.794, 0.149], [7.886, 4.157, 6.152], [4.263, 0.223, 6.285], [5.089, 8.838, 8.226], [5.173, 6.204, 3.282], [1.605, 7.444, 2.77], [2.529, 4.77, 8.693], [6.524, 6.062, 2.055], [2.771, 9.57, 0.079], [7.131, 0.826, 4.627], [6.976, 1.874, 7.595], [5.536, 5.582, 6.636], [9.717, 5.172, 2.563], [5.343, 2.493, 3.588], [0.278, 8.636, 0.648], [6.699, 1.673, 0.337], [8.306, 2.98, 7.334], [8.766, 1.178, 6.797], [5.515, 0.806, 2.549], [4.9, 0.897, 4.146], [4.568, 7.337, 4.455], [1.746, 6.725, 0.414], [0.38, 7.382, 4.972], [7.115, 8.239, 3.121], [5.623, 7.86, 5.724], [7.482, 8.096, 0.617], [7.457, 2.86, 9.031], [6.65, 2.461, 2.589], [4.13, 0.478, 8.699], [6.521, 0.428, 6.46], [1.312, 0.716, 1.742], [5.61, 4.034, 1.047]], "C": [[0.668, 1.94, 2.319], [7.652, 7.187, 1.926], [6.933, 5.395, 6.02], [2.666, 8.632, 2.975], [5.636, 3.701, 2.564], [0.666, 7.32, 1.499], [6.087, 4.964, 3.286], [2.233, 4.604, 5.434], [2.91, 7.012, 6.588], [7.035, 0.017, 3.027], [1.134, 9.044, 7.066], [8.687, 7.329, 5.01], [8.701, 8.799, 0.078], [2.277, 0.168, 2.807], [3.394, 8.778, 8.61], [1.226, 0.106, 0.305], [5.437, 5.544, 0.778], [2.392, 2.421, 4.323], [5.91, 8.533, 0.101], [6.004, 3.032, 9.758], [8.004, 0.255, 5.806], [3.47, 8.487, 4.223], [2.611, 3.197, 5.473], [4.726, 7.522, 9.228], [3.737, 0.015, 4.83], [4.999, 6.569, 1.803], [0.399, 0.888, 9.139], [1.49, 5.372, 9.524], [3.488, 4.315, 7.686], [0.455, 8.556, 5.958], [8.103, 3.712, 4.634], [7.263, 1.008, 8.878], [0.804, 4.387, 3.394], [6.232, 7.556, 4.302], [5.046, 4.798, 7.95], [1.62, 6.659, 4.163], [5.533, 9.058, 6.737], [3.972, 1.384, 7.351], [9.324, 2.153, 2.972], [1.526, 5.214, 4.377]]}}, "run_times": ["melt and quenches on learned NEPs in LAMMPS, and an anneal on PET-MAD-S 1.6, 6 runs (100 atoms): 4,677 to 4,810 s each on 4 vCPUs (AMD EPYC).", "r²SCAN+rVV10 relaxation in VASP, 6 runs (100 atoms): 557 to 1,875 s each on 16 vCPUs (AMD EPYC, Intel Xeon).", "r²SCAN response to a field in VASP, 3 runs (100 atoms): 1,142 to 1,628 s each on 16 vCPUs (AMD EPYC).", "r²SCAN response to a field in VASP (again, by damped steps, as the Born charges had missed their sum rule), 2 runs (100 atoms): 2,338 to 3,747 s each on 16 vCPUs (AMD EPYC, Intel Xeon).", "r²SCAN+rVV10 force constants in VASP, 2 runs (100 atoms): 588 to 679 s each on 16 vCPUs (AMD EPYC).", "r²SCAN+rVV10 elastic constants in VASP, 6 runs (100 atoms): 584 to 1,113 s each on 16 vCPUs (AMD EPYC, Intel Xeon).", "HSE06 levels in VASP, 4 runs (100 atoms): 42 to 68 s each on 16 vCPUs (AMD EPYC, Intel Xeon).", "r²SCAN optical spectrum in VASP, 4 runs (100 atoms): 148 to 255 s each on 16 vCPUs (AMD EPYC, Intel Xeon).", "r²SCAN response to a field in VASP, with no result: 42 s on 16 vCPUs (AMD EPYC).", "r²SCAN+rVV10 force constants in VASP, with no result: 513 s on 16 vCPUs (AMD EPYC)."]}